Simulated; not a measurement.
{"formula": "La6RhIr2N", "space_group": "R3", "property": "plasma frequency and Fermi velocity", "method": {"name": "r²SCAN", "program": "The DFT code and BoltzTraP2 26.3.1", "known_error": "In our tests on 28 metals, its plasma frequencies missed the measured ones by 13% in the median and were mostly too high, most of all in the magnets Fe and FeSn, at 1.7 and 2.6 times the measured."}, "notes": ["BoltzTraP2 interpolated the bands from 1074 irreducible k-points. The sums over the Fermi surface are at 300 K, without spin–orbit coupling. The plasma frequency is Drude's, unscreened. All electrons are taken to have one mean free path λ, which isn't calculated. Correlations that make electrons heavier are left out."], "structure": {"cell": {"a": 7.054, "c": 19.491}, "sites": [["La", "9b", 0.0108, 0.7061, 0], ["La", "9b", 0.0348, 0.3473, 0.5055], ["Rh", "3a", 0, 0, 0.4129], ["Ir", "3a", 0, 0, 0.1026], ["Ir", "3a", 0, 0, 0.5917], ["N", "3a", 0, 0, 0.9091]], "relaxed_in": "r²SCAN", "starting_structure": "a calculated one from the Alexandria database"}, "values": {"plasma_frequency_eV": 0.92, "rms_fermi_velocity_1e5_m_per_s": 1.94, "resistivity_times_mean_free_path_1e-16_ohm_m2": 123, "lowest_plasma_frequency_eV": 0.81, "highest_plasma_frequency_eV": 0.97, "resistivity_times_mean_free_path_along_best_axis_1e-16_ohm_m2": 115, "resistivity_times_mean_free_path_along_worst_axis_1e-16_ohm_m2": 141}, "ground_state": {"method": "r²SCAN", "program": "dft", "energy_above_hull_meV_per_atom": 98, "magnetic_order": "none"}, "notes_on_the_results": {"notes": ["The plasma frequency is 0.97 eV in the ab plane and 0.81 along c, with a root mean square of 0.92. On their own k-mesh, these sums have 0.24 states per eV and atom at the Fermi level.", "The resistivity times λ is 115 × 10⁻¹⁶ Ω m² in the ab plane and 141 along c, with a harmonic mean of 123."]}, "run_times": {"this_property": ["r²SCAN single point with band energies, 7 runs (10 atoms, 196 k-points): from 18 s (bands at 56 k-points) to 86 s (bands at 1,074 k-points) on 16 vCPUs, summing to 5.2 min.", "BoltzTraP2, band interpolation and Boltzmann transport, 4 runs (10 atoms, 5 bands): from 3 s (56 irreducible k-points) to 6 s (1,074 irreducible k-points) on 4 vCPUs (AMD EPYC), summing to 16 s.", "Together these used 83 vCPU-minutes."]}}